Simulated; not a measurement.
{"formula": "Sr2CoNpO6", "space_group": "P2_1/c", "property": "relaxed structure and formation energy", "method": {"name": "r²SCAN+U (U = 2.3 eV on Co and 1 eV on Np)", "program": "dft", "known_error": "On 18 oxides and halides of Np and Pu in our tests, each left out of the fit of its elements' energies, it missed measured formation enthalpies by 0.04 eV per atom on average, but, partly against estimated enthalpies, it put some halides 0.05 to 0.27 too low."}, "notes": ["A learned potential took the relaxation's first steps, and DFT finished it. No distortion of lower symmetry was looked for, except any that an order of spins or orbitals brings, so the crystal may be unstable against one.", "The values with spin–orbit coupling rest on a further run, with no atom moved and the spins started along c. All the others leave it out.", "The hull is built from a list of measured and predicted phases of these elements, in the same method. Most of those were relaxed by a learned potential and then loosely by DFT, which in a few left the potential's cell as it was.", "The energies of the metals with a U, and of O₂, F₂ and Cl₂, each have a shift that is fitted to measured formation enthalpies.", "A label such as O1 counts that element's sites, in the structure's order.", "The formation energy is relative to fcc Sr (ferromagnetic in r²SCAN, unlike the real metal; the moments lower that metal by about 8 meV per Sr atom), Co's fitted energy, Np's fitted energy and O₂'s fitted energy.", "Our list of phases has no other structure of this formula, so none was compared.", "The moments on neptunium are the spins alone, without the orbital moment, which opposes the spin and is usually as large or larger. The real moments on neptunium, and their order, may be quite different, or they may vanish.", "Neptunium has no stable isotope, so this crystal is radioactive.", "The formation energy isn't corrected for spin–orbit coupling.", "In our tests on oxides, the gap in r²SCAN with a U missed measured ones by 0.5 eV on average, and was about as often too wide as too narrow.", "With spin–orbit coupling a gap in r²SCAN+U is usually too narrow, so it needn't be nearer the real one than the gap without.", "r²SCAN+U can choose the wrong magnetic order, or give one to a crystal that really has none."], "caution": "Some of these results are doubtful; see the notes after them.", "structure": {"cell": {"a": 5.766, "b": 5.796, "c": 9.971, "beta": 125.23}, "sites": [["Sr", "4e", 0.2422, 0.0333, 0.7489], ["Co", "2a", 0, 0, 0], ["Np", "2d", 0.5, 0, 0.5], ["O", "4e", 0.1823, 0.2135, 0.4648], ["O", "4e", 0.2491, 0.7176, 0.4614], ["O", "4e", 0.3222, 0.017, 0.2518]], "relaxed_in": "r²SCAN+U (U = 2.3 eV on Co and 1 eV on Np)", "before_relaxation": {"source": "a calculated one from the Alexandria database", "space_group": "P2_1/c", "cell": {"a": 5.806, "b": 5.851, "c": 10.042, "beta": 125.19}, "sites": [["Sr", "4e", 0.2415, 0.0343, 0.7489], ["Co", "2a", 0, 0, 0], ["Np", "2d", 0.5, 0, 0.5], ["O", "4e", 0.1821, 0.2129, 0.464], ["O", "4e", 0.249, 0.7187, 0.4607], ["O", "4e", 0.3243, 0.0176, 0.2526]]}}, "values": {"formation_energy_eV_per_atom": -2.86, "energy_above_hull_meV_per_atom": 0, "band_gap_eV": 2.24, "gap_is_direct": false, "least_direct_gap_eV": 2.35, "density_g_per_cm3": 6.92, "volume_Å3_per_atom": 13.61, "magnetic_order": "ferromagnetic", "kind_of_order_is_decided_in_this_method": true, "net_moment_μB_per_formula_unit": 4.0, "band_gap_with_spin_orbit_eV": 2.1, "dimensions_of_bonding": 3, "is_polar": false, "nearest_neighbours_Å": {"Np–O": 2.06, "Co–O": 2.09, "Sr–O": 2.53}, "neighbours": {"Sr": "10 O at 2.53 to 3.26 Å [2 more O at 3.42 Å]", "Co": "6 O (2 at 2.09, 2 at 2.10 and 2 at 2.11 Å) [CoO₆ octahedron]", "Np": "6 O (2 at 2.06 and 4 at 2.07 Å) [NpO₆ octahedron]", "O1": "1 Np at 2.07 Å, 1 Co at 2.10 Å and 3 Sr (1 at 2.56, 1 at 2.79 and 1 at 2.85 Å)", "O2": "1 Np at 2.07 Å, 1 Co at 2.11 Å and 3 Sr (1 at 2.55, 1 at 2.77 and 1 at 2.88 Å)", "O3": "1 Np at 2.06 Å, 1 Co at 2.09 Å and 4 Sr (2 at 2.53 to 2.64 and 2 at 3.22 to 3.26 Å)"}, "shortest_distances_of_other_pairs_Å": {"Sr–Co": 3.38, "Sr–Np": 3.39}, "lowest_mixture_of_other_formulas": [{"formula": "Sr2NpO5", "space_group": "P2_1/c", "share_of_atoms": 0.8, "formation_energy_eV_per_atom": -3.256, "structure_is_by_analogy": true}, {"formula": "CoO", "space_group": "P6_3mc", "share_of_atoms": 0.2, "formation_energy_eV_per_atom": -1.233, "structure_is_from": "the Materials Project"}], "energy_above_that_mixture_meV_per_atom": -9}, "notes_on_the_results": {"notes": ["Through its 10 O, Sr shares faces with 2 Sr, 2 Co and 2 Np, edges with 4 Sr, 2 Co and 2 Np, and corners with 8 Sr. Through its 6 O, Co shares faces with 4 Sr, edges with 4 Sr, and corners with 6 Np. Through its 6 O, Np shares faces with 4 Sr, edges with 4 Sr, and corners with 6 Co.", "The CoO in the mixture lies 4 meV per atom below its usual form, which is in space group Fm-3m (COD 1533087).", "Occupations of the d and f shells' natural orbitals, out of 1 for each spin, with U = 2.3 eV on Co and 1 eV on Np: Co, majority 1.00 × 2, 0.99, 0.98 × 2 and minority 0.99 × 2, 0.13 × 2, 0.04; Np, majority 1.00, 0.40, 0.39 × 2, 0.14 × 3 and minority 0.25, 0.24 × 2, 0.13 × 2, 0.12, 0.00. These 5f orbitals are found without spin–orbit coupling, which would mix them, so the real states are combinations of them.", "The electrons with a U may settle in several states, and this is the lowest that a search found in this cell.", "The band gap runs from the top of the valence bands at the zone-boundary point k = (0.5, 0.5, −0.5) in the minority spin to the bottom of the conduction bands at the zone-boundary point k = (0, 0.5, 0.5) in the other. The least direct gap within one spin lies at the zone-boundary point k = (0, 0.5, 0.5). Here k is in the reciprocal axes of the conventional cell."]}, "run_times": {"relaxation_and_ground_state": ["The learned potential PET-OMat, first guess at the structure, which DFT may not use (20 atoms): 8 s on 4 vCPUs (Intel Xeon).", "r²SCAN+U single point, 10 runs (20 atoms): from 27 s (24 k-points, spin-polarised, light settings) to 2.8 min (36 k-points, spin-polarised) on 4 vCPUs (Intel Xeon), summing to 12 min.", "r²SCAN+U single point, 19 runs (spin-polarised): from 19 s (40 atoms, 16 k-points, light settings) to 3.1 min (40 atoms, 80 k-points) on 16 vCPUs, summing to 18 min.", "r²SCAN+U search for the lowest filling of the orbitals, 3 runs (20 atoms, spin-polarised, light settings): from 23 s to 13 min (both of those: 8 k-points) on 4 vCPUs (Intel Xeon), summing to 24 min.", "r²SCAN+U relaxation, 6 runs: from 64 s (20 atoms, 36 k-points, 9 steps) to 5.6 min (40 atoms, 16 k-points, spin-polarised, 7 steps) on 16 vCPUs, summing to 16 min.", "r²SCAN+U single point with band energies, 4 runs (20 atoms, spin-polarised): from 21 s (24 k-points, bands at 15 k-points) to 76 s (150 k-points, bands at 98 k-points) on 16 vCPUs, summing to 3.2 min.", "r²SCAN+U+SOC single point with band energies, 2 runs (20 atoms, 24 k-points): 1.9 min (bands at 15 k-points) and 11 min (with a search for the band edges over many further k-points) on 16 vCPUs (Intel Xeon).", "Together these used 16 vCPU-hours."]}}